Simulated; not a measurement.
{"formula": "Y2Si", "space_group": "Cmcm", "property": "Bader charges", "method": {"name": "r²SCAN, with Bader's analysis of the density", "program": "our DFT code", "known_error": "In our tests on over 100 crystals, our DFT code's and VASP's mean charges of an element differed by 0.01 e in the median, and by about 0.3 e at most, in perchlorates, where our DFT code's match a calculation with all the electrons."}, "notes": ["Sites are numbered by element in the order of the structure's list, and are given only where an element's atoms differ by 0.05 e or more.", "A Bader charge is not an oxidation state: in a salt it's usually smaller, and in an alloy it also counts how the atoms share the space.", "Our own script averages the atoms' charges, and gives any maximum of the density on a bond between two like atoms of a non-metal or metalloid to those atoms.", "Electrons between the atoms, as in an electride, count as an atom's unless the density has a maximum there."], "structure": {"cell": {"a": 4.187, "b": 11.658, "c": 6.424}, "sites": [["Y", "4a", 0, 0, 0], ["Y", "4c", 0, 0.29, 0.25], ["Si", "4c", 0, 0.6151, 0.25]], "relaxed_in": "r²SCAN", "starting_structure": "a calculated one from the Alexandria database"}, "values": {"mean_charges_e": {"Y": 1.19, "Si": -2.37}, "charges_of_unlike_sites_e": {"Y1": 0.92, "Y2": 1.45}, "mean_basin_volumes_Å3": {"Y": 21.0, "Si": 36.4}}, "ground_state": {"method": "r²SCAN", "program": "our DFT code", "energy_above_hull_meV_per_atom": 79, "magnetic_order": "none"}, "run_times": {"this_property": ["Our DFT code, r²SCAN single point with Bader charges (6 atoms, 600 k-points): 17 s on 4 vCPUs (AMD EPYC)."]}}